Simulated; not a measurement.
{"formula": "La2IrPd3Al4", "space_group": "P-4m2", "property": "electric field gradients and quadrupole couplings", "method": {"name": "r²SCAN", "program": "our DFT code", "known_error": "These runs use's own PAW data, which differ from the ground state's."}, "notes": ["The gradients are for atoms at rest. Vzz is the tensor's principal value of largest size. A coupling is the size of eQVzz/h, for the isotope's tabulated quadrupole moment Q (Stone, IAEA, INDC(NDS)-0833, 2021). A site's number counts its element's sites in the structure's order.", "Spin–orbit coupling is left out, which can move the gradients at and beside Ir. In our tests it moved some heavy elements' by next to nothing, and Bi's in Bi₂Se₃ by over half."], "structure": {"cell": {"a": 4.354, "c": 10.252}, "sites": [["La", "2g", 0, 0.5, 0.2446], ["Ir", "1a", 0, 0, 0], ["Pd", "1b", 0.5, 0.5, 0], ["Pd", "2g", 0, 0.5, 0.6307], ["Al", "1c", 0.5, 0.5, 0.5], ["Al", "1d", 0, 0, 0.5], ["Al", "2g", 0, 0.5, 0.8796]], "relaxed_in": "r²SCAN", "starting_structure": "a calculated one from the Alexandria database"}, "values": {"sites": {"La": {"Vzz_1e21_V_per_m2": 2.8, "asymmetry": 0.53, "isotope": "139La", "quadrupole_coupling_size_MHz": 13.9, "highest_NQR_line_MHz": 2.9}, "Ir": {"Vzz_1e21_V_per_m2": 7.03, "asymmetry": 0.0, "Vzz_axis": "along c", "isotope": "191Ir", "quadrupole_coupling_size_MHz": 139, "highest_NQR_line_MHz": 69.4}, "Pd1": {"Vzz_1e21_V_per_m2": 7.29, "asymmetry": 0.0, "isotope": "105Pd", "quadrupole_coupling_size_MHz": 116, "highest_NQR_line_MHz": 34.9}, "Pd2": {"Vzz_1e21_V_per_m2": 1.03, "asymmetry": 0.64, "isotope": "105Pd", "quadrupole_coupling_size_MHz": 16.5, "highest_NQR_line_MHz": 4.63}, "Al1": {"Vzz_1e21_V_per_m2": -0.26, "asymmetry": 0.0, "isotope": "27Al", "quadrupole_coupling_size_MHz": 0.918, "highest_NQR_line_MHz": 0.276}, "Al2": {"Vzz_1e21_V_per_m2": -0.2, "asymmetry": 0.0, "isotope": "27Al", "quadrupole_coupling_size_MHz": 0.703, "highest_NQR_line_MHz": 0.211}, "Al3": {"Vzz_1e21_V_per_m2": 1.32, "asymmetry": 0.13, "isotope": "27Al", "quadrupole_coupling_size_MHz": 4.69, "highest_NQR_line_MHz": 1.4}}}, "ground_state": {"method": "r²SCAN", "program": "our DFT code", "energy_above_hull_meV_per_atom": 11, "magnetic_order": "none"}, "notes_on_the_results": {"notes": ["By Löwdin's projections in our DFT code, Ir's d orbitals hold 8.18 electrons, and dxy + dx²−y² − (dxz + dyz)/2 − dz² is −0.14, with z along the axis of Vzz. These counts move charge from anions to cations, so they compare only between sites with like neighbours, and to about 0.03 electron. A positive imbalance makes Vzz more positive, but uneven p orbitals, which aren't counted, often outweigh it.", "The gradient at Pd1 and Pd2 is what is left of large parts that cancel. In our repeats of gradients over 0.3 × 10²¹ V/m² that passed our other checks, our DFT code's and VASP's sizes differed by over a quarter at 3 of 36 sites of Pd.", "The gradient at Ir is less sure than the known error says.", "At La, Pd1, Pd2, Al1, Al2 and Al3, a coarser mesh of k-points may change the gradient by up to a quarter, or by 0.04 × 10²¹ V/m² where it is small."]}, "run_times": {"this_property": ["Our DFT code, r²SCAN single point with electric field gradients (10 atoms, 2,028 k-points): 3.6 min on 4 vCPUs (Intel Xeon).", "Our DFT code, r²SCAN single point with electric field gradients on a coarser k-mesh as a check (10 atoms, 968 k-points): 1.7 min on 4 vCPUs (Intel Xeon).", "Our DFT code, r²SCAN single point (10 atoms, 432 k-points): 27 s on 4 vCPUs (AMD EPYC).", "Together these used 23 vCPU-minutes."]}}